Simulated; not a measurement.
{"formula": "Dy2O3", "space_group": "P-3m1", "property": "point defect", "of": {"defect": "interstitial Dy"}, "method": {"name": "HSE06 supercell at one k-point, with the atoms held where r²SCAN left them after a search in PBEsol, and corrected for its size, with the 4f electrons of Dy held in the core, as many as Dy³⁺ has", "program": "VASP 6.6.1, with our DFT code for the band gap and the permittivities, and pydefect 0.10.1 for the correction", "known_error": "This sort of defect wasn't checked systematically, but donors' levels deeper than 0.1 eV were 0.3 eV from measured ones on average, and anion vacancies' 0.5 eV; any level at which the 4f shell of Dy gains or loses an electron is missing, and so is any charge that needs one."}, "notes": ["Charges from +3 to −1 were calculated, in a supercell of 70 atoms whose images lie 9.7 Å apart. There, at one mean-value k-point, away from Γ, VASP relaxed 15 defect structures with PBEsol, and then, with r²SCAN, the best at each charge that the defect held. A relaxation stops, often at its first step in the second functional, once it is predicted to gain under 4 meV more in the first or 8 meV in the second, and that gain is counted. One that runs out of steps may have up to 50 meV left. The size correction (after Kumagai and Oba) uses a static permittivity of 18.4 to 18.8 by axis.", "Each charge's spin was chosen in PBEsol, at a k-point that splits degenerate levels, so a higher one may be the true one. Only its likeliest places were calculated, so a lower one may have been missed. Only the nearest neighbours are listed, so longer bonds may be left out.", "The remaining notes are on the crystal's structure and ground state.", "Dy is calculated as trivalent, with its 4f electrons held in the core, so their moment and levels are left out. Its PAW file is pslibrary's, regenerated with an added f projector that was set by agreement with VASP.", "The gap in r²SCAN is usually too narrow, but the 4f levels that are left out, above all Pr's and Tb's, can really lie inside a wide gap, and make the real one narrower still."], "caution": "Some of these results are doubtful; see the notes after them.", "structure": {"cell": {"a": 3.656, "c": 5.808}, "sites": [["Dy", "2d", "1/3", "2/3", 0.2491], ["O", "1a", 0, 0, 0], ["O", "2d", "1/3", "2/3", 0.6459]], "relaxed_in": "r²SCAN", "starting_structure": "a calculated one from the Open Quantum Materials Database"}, "values": {"host_band_gap_eV": 5.75, "stable_charges": null, "transition_levels": [{"charges": "+3/+2", "above_valence_band_eV": 4.25, "below_conduction_band_eV": 1.5}, {"charges": "+2/+1", "above_valence_band_eV": 4.53, "below_conduction_band_eV": 1.22}, {"charges": "+1/0", "above_valence_band_eV": 5.08, "below_conduction_band_eV": 0.67}, {"charges": "0/-1", "above_valence_band_eV": 5.65, "below_conduction_band_eV": 0.1}]}, "ground_state": {"method": "r²SCAN", "program": "our DFT code", "energy_above_hull_meV_per_atom": 44, "magnetic_order_without_4f_moments": "none"}, "notes_on_the_results": {"notes": ["VASP then ran HSE06 on five of the defect's structures and on the perfect cell, with the atoms held. Those are the states that were stable in r²SCAN or might become so, and the hybrid hasn't tested any other charge. The valence-band top is the perfect cell's highest level, moved by r²SCAN's step from its k-point to the true top, and the gap of 5.7 eV is HSE06's by our DFT code. The 4f electrons of Dy are held in the core, so any band edge, level or trapping that they would bring is left out.", "The study in r²SCAN has these doubts. A separate search, for the crystal's doping limits, found this defect lower, with a formation energy at the valence-band top of −7.68 eV at a charge of +4. So which charges are stable isn't settled, nor is any level or energy that this undercuts. The hybrid ran only on its structures, so a level beside a charge of +4 isn't settled here either.", "As the Fermi level rises through the gap, the defect's charge seems to go from +3 to +2, then +1, then 0, then −1. (+3/+2) lies 4.25 eV above the valence-band top and 1.50 eV below the conduction-band bottom. (+2/+1) lies 4.53 eV above the valence-band top and 1.22 eV below the conduction-band bottom. (+1/0) lies 5.08 eV above the valence-band top and 0.67 eV below the conduction-band bottom. (0/−1) lies 5.65 eV above the valence-band top and 0.10 eV below the conduction-band bottom.", "Counting from the valence-band top, the study from r²SCAN's energies, in the same gap, has (+3/+2) at 4.16 eV; (+2/+1) at 4.48 eV; (+1/0) at 4.99 eV; (0/−1) at 5.48 eV.", "At a charge of +3, it has 6 O at 2.21 to 2.25 Å. At a charge of +2, with one unpaired electron and 67% of the atoms' spin on two Dy, it has 7 O at 2.16 to 2.56 Å, and 2 O atoms have moved 0.8 to 0.9 Å off their sites. At a charge of +1, with two unpaired electrons and 52% of the atoms' spin on two Dy, it has 7 O at 2.23 to 2.59 Å, and 2 O atoms have moved 0.9 Å off their sites. At a charge of 0, with one unpaired electron and 31% of the atoms' spin on one Dy, it has 7 O at 2.22 to 2.63 Å, and 2 O atoms have moved 0.9 Å off their sites. At a charge of −1, it has 6 O at 2.28 Å.", "The level (0/−1) lies so near the conduction-band bottom that the charge −1 may not be stable. HSE06 often makes so wide a gap too narrow, by a few tenths of an eV or, in the widest, by over 2 eV, so levels may lie further from one edge or both than is given, and one just inside the true gap may be missed.", "The remaining notes are on the crystal's structure and ground state.", "The crystal lies 44 meV per atom above another structure of this formula, one from the Materials Project in space group Ia-3."]}, "run_times": {"this_property": ["Our DFT code, r²SCAN single point (5 atoms, 196 k-points): 5 s on 4 vCPUs (AMD EPYC).", "Our DFT code, HSE06 single point with band energies (5 atoms, 100 k-points, bands at 3 k-points): 19 s on 16 vCPUs (AMD EPYC).", "Our DFT code, r²SCAN single point with band energies (5 atoms, 320 k-points, bands at 4 k-points): 5 s on 4 vCPUs (AMD EPYC).", "Our DFT code, r²SCAN DFPT Γ-point phonons, permittivity and Born charges with their ground state (5 atoms, 196 k-points, 256-point k-mesh for the field's response in a reduced basis, 864-point k-mesh for the sum of the electric susceptibility): 90 s on 4 vCPUs (AMD EPYC).", "pydefect, finite-size charge corrections, 21 runs: 2 to 3 s each on 4 vCPUs, summing to 52 s.", "Its runs, timed or not, include those on the perfect crystal, and the semilocal search for the defect's structures."]}}